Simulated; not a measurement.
{"formula": "ZrIrSn", "space_group": "P-62c", "property": "relaxed structure and ground state", "method": {"name": "RPBE", "program": "dft", "in_general": "The crystal is relaxed with density functional theory in a plane-wave PAW code, using RPBE, a GGA functional, with spin. DFT starts from a learned potential's guess (PET-MAD or PET-OMat) where that lies near the starting structure, and from the starting structure too where the guess goes far. A few collinear magnetic orders are tried wherever a moment survives, and the relaxation keeps the starting symmetry unless such an order lowers it. All this is at 0 K, for perfectly ordered crystals, without zero-point energy, spin–orbit coupling, a Hubbard U or long-range dispersion forces."}, "values": {"volume_Å3_per_atom": 19.81, "density_g_per_cm3": 11.24, "formation_energy_eV_per_atom": -0.715, "band_gap_eV": 0.0, "magnetic_order": "none"}, "structure": {"cell": {"a": 7.432, "c": 7.455}, "sites": [["Zr", "6h", 0.0185, 0.404, 0.25], ["Ir", "2b", 0, 0, 0.25], ["Ir", "4f", "1/3", "2/3", 0.5393], ["Sn", "6g", 0.7294, 0, 0]], "relaxed_in": "RPBE", "starting_structure": "a calculated one from the Materials Project", "before_relaxation": {"space_group": "P-62c", "cell": {"a": 7.352, "c": 7.406}, "sites": [["Zr", "6h", 0.0189, 0.4045, 0.25], ["Ir", "2b", 0, 0, 0.25], ["Ir", "4f", "1/3", "2/3", 0.5385], ["Sn", "6g", 0.7296, 0, 0]]}}, "notes_on_the_results": {"notes": ["Relaxed ZrIrSn: space group P-62c, 18 atoms in the primitive cell, 19.81 Å³ per atom, 11.24 g/cm³", "Neighbours: Zr has 5 Ir (2 at 2.86, 1 at 2.94 and 2 at 3.06 Å), 6 Sn (2 at 3.11, 2 at 3.13 and 2 at 3.26 Å) and 4 Zr (2 at 3.73 and 2 at 3.76 Å). Ir1 has 6 Sn at 2.74 Å and 3 Zr at 2.94 Å. Ir2 has 3 Sn at 2.76 Å, 6 Zr (3 at 2.86 and 3 at 3.06 Å) and 1 Ir at 3.14 Å. Sn has 4 Ir (2 at 2.74 and 2 at 2.76 Å) and 6 Zr (2 at 3.11, 2 at 3.13 and 2 at 3.26 Å). The shortest Sn–Sn distance is 3.48 Å.", "Formation energy: −0.715 eV per atom, from hcp Zr (space group P6_3/mmc), fcc Ir (space group Fm-3m) and grey Sn (space group Fd-3m).", "Magnetism: no moments. No lower state came from starting with parallel spins.", "Band gap (RPBE): none, so it is a metal. The density of states at the Fermi level, averaged over about 0.1 eV, is 0.46 per eV per atom."]}, "run_times": {"this_calculation": ["The learned potential PET-MAD, first guess at the structure, which DFT may not use (18 atoms): 11 s on 4 vCPUs (AMD EPYC).", "RPBE single point, 5 runs (18 atoms): from 11 s (5×5×5 k-mesh, light settings) to 36 s (7×7×7 k-mesh) on 4 vCPUs (AMD EPYC), summing to 2.1 min.", "RPBE relaxation (18 atoms, 5×5×5 k-mesh, 7 steps): 22 s on 16 vCPUs (AMD EPYC).", "RPBE single point with band energies (18 atoms, 162 k-points, bands at 80 k-points): 24 s on 16 vCPUs (AMD EPYC).", "Together these used 21 vCPU-minutes."]}}